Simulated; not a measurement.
{"formula": "SrPdAlSi2", "space_group": "I-4m2", "property": "relaxed structure and formation energy", "method": {"name": "r²SCAN", "program": "dft", "known_error": "On alloys and other crystals with few anions or none in our tests, it missed measured formation enthalpies by 0.05 eV per atom and volumes by 1.5% on average. Its competing phases and elements may have used any of our builds. Put on one zero, their energies agreed within 0.13 meV per atom in nine of ten, but about one magnetic run in fifty ended in another state."}, "notes": ["A learned potential took the relaxation's first steps, and DFT finished it. No distortion of lower symmetry was looked for, except any that an order of spins or orbitals brings, so the crystal may be unstable against one.", "The hull is built from a list of measured and predicted phases of these elements, in the same method. Most of those were relaxed by a learned potential and then loosely by DFT, which in a few left the potential's cell as it was.", "In our tests the cohesive energies of 22 transition metals missed by 0.4 eV per atom on average, and a compound carries its elements' errors in proportion.", "The states at the Fermi level are averaged over about 0.1 eV.", "The formation energy is relative to fcc Sr (ferromagnetic in r²SCAN, unlike the real metal; the moments lower that metal by about 8 meV per Sr atom), fcc Pd (ferromagnetic in r²SCAN, unlike the real metal; the moments lower that metal by about 10 meV per Pd atom), fcc Al and diamond Si.", "Our list of phases has no other structure of this formula, so none was compared."], "values": {"formation_energy_eV_per_atom": -0.625, "energy_above_hull_meV_per_atom": 9, "cohesive_energy_eV_per_atom": 4.39, "band_gap_eV": 0.0, "states_at_fermi_level_per_eV_per_atom": 0.24, "unenhanced_sommerfeld_coefficient_mJ_per_K2_per_mol_of_atoms": 0.56, "density_g_per_cm3": 4.94, "volume_Å3_per_atom": 18.65, "magnetic_order": "none", "dimensions_of_bonding": 3, "is_polar": false, "nearest_neighbours_Å": {"Si–Si": 2.44, "Al–Si": 2.54, "Pd–Si": 2.54, "Sr–Si": 3.21}, "neighbours": {"Sr": "8 Si at 3.21 Å, 4 Pd at 3.38 Å and 4 Al at 3.38 Å", "Pd": "4 Si at 2.54 Å, 4 Al at 2.97 Å and 4 Sr at 3.38 Å", "Al": "4 Si at 2.54 Å, 4 Pd at 2.97 Å and 4 Sr at 3.38 Å", "Si": "1 Si at 2.44 Å, 2 Pd at 2.54 Å, 2 Al at 2.54 Å and 4 Sr at 3.21 Å"}, "lowest_mixture_of_other_formulas": [{"formula": "Sr2PdSi3", "space_group": "Fmmm", "share_of_atoms": 0.545, "formation_energy_eV_per_atom": -0.701, "structure_is_from": "Alexandria"}, {"formula": "Pd2Al3", "space_group": "P-3m1", "share_of_atoms": 0.273, "formation_energy_eV_per_atom": -0.804, "structure_is_from": "the Materials Project"}, {"formula": "SrAl2Si2", "space_group": "P-3m1", "share_of_atoms": 0.091, "formation_energy_eV_per_atom": -0.357, "structure_is_from": "the Materials Project"}, {"formula": "Si", "share_of_atoms": 0.091}], "energy_above_that_mixture_meV_per_atom": 9}, "structure": {"cell": {"a": 4.199, "c": 10.58}, "sites": [["Sr", "2a", 0, 0, 0], ["Pd", "2c", 0, 0.5, 0.25], ["Al", "2d", 0, 0.5, 0.75], ["Si", "4e", 0, 0, 0.3846]], "relaxed_in": "r²SCAN", "before_relaxation": {"source": "a calculated one from the Alexandria database", "space_group": "I-4m2", "cell": {"a": 4.218, "c": 10.605}, "sites": [["Sr", "2a", 0, 0, 0], ["Pd", "2c", 0, 0.5, 0.25], ["Al", "2d", 0, 0.5, 0.75], ["Si", "4e", 0, 0, 0.385]]}}, "notes_on_the_results": {"notes": ["The relaxed crystal is itself among the listed phases, one from Alexandria.", "No moments survive from a start with parallel spins."]}, "run_times": {"relaxation_and_ground_state": ["The learned potential PET-MAD, first guess at the structure, which DFT may not use (5 atoms): 13 s on 4 vCPUs (AMD EPYC).", "r²SCAN single point, 4 runs (5 atoms): from 6 s (400 k-points, light settings) to 10 s (972 k-points) on 4 vCPUs (AMD EPYC), summing to 33 s.", "r²SCAN relaxation, 2 runs (5 atoms): 9 s (400 k-points, 4 steps) and 22 s (972 k-points, 5 steps) on 4 vCPUs (AMD EPYC).", "r²SCAN single point with band energies (5 atoms, 512 k-points, bands at 210 k-points): 15 s on 4 vCPUs (AMD EPYC).", "Together these used 6.1 vCPU-minutes."]}}